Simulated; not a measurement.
{"formula": "CrRu5Al4", "space_group": "P4/mmm", "property": "electric field gradients and quadrupole couplings", "method": {"name": "r²SCAN", "program": "dft", "known_error": "In our tests on 74 crystals, none a known magnet or with a U, 83 quadrupole couplings lay typically 10% from the measured ones, but small ones can be far off, and in four salts with nearly degenerate d orbitals Fe's Mössbauer splittings were mostly 1.6 to 3 times too large."}, "notes": ["The gradients are for atoms at rest. Vzz is the tensor's principal value of largest size. A coupling is the size of eQVzz/h, for the isotope's tabulated quadrupole moment Q (Stone, IAEA, INDC(NDS)-0833, 2021). A site's number counts its element's sites in the structure's order.", "The gradients are those of the magnetic state, whose order, uneven filling of the orbitals or slight distortion can give a site a gradient or an asymmetry that the structure's symmetry forbids. Where it makes a site's atoms differ, the largest is given. An NQR line leaves out the hyperfine field of that order, which would split it.", "The remaining notes are on the crystal's structure and ground state.", "r²SCAN puts the magnetic metals Cr, Fe and Co too low in energy beside many of their compounds, so one that has been made can seem unstable, most of all where that element is among its competing phases.", "r²SCAN can give a metal moments that are too large, or that the real one lacks, and can choose the wrong order."], "caution": "Some of these results are doubtful; see the notes after them.", "values": {"sites": {"Cr": {"Vzz_1e21_V_per_m2": -2.5, "asymmetry": 0.0, "isotope": "53Cr", "quadrupole_coupling_size_MHz": 9.08, "highest_NQR_line_MHz": 4.54}, "Ru1": {"Vzz_1e21_V_per_m2": null}, "Ru2": {"Vzz_1e21_V_per_m2": -0.88, "asymmetry": 0.0, "isotope": "101Ru", "quadrupole_coupling_size_MHz": 9.81, "highest_NQR_line_MHz": 2.94}, "Ru3": {"Vzz_1e21_V_per_m2": null}, "Al1": {"Vzz_1e21_V_per_m2": -0.19, "asymmetry": 0.0, "Vzz_axis": "along c", "isotope": "27Al", "quadrupole_coupling_size_MHz": 0.668, "highest_NQR_line_MHz": 0.2}, "Al2": {"Vzz_1e21_V_per_m2": -0.01}}}, "structure": {"cell": {"a": 2.97, "c": 14.965}, "sites": [["Cr", "1a", 0, 0, 0], ["Ru", "1d", 0.5, 0.5, 0.5], ["Ru", "2h", 0.5, 0.5, 0.0985], ["Ru", "2h", 0.5, 0.5, 0.299], ["Al", "2g", 0, 0, 0.202], ["Al", "2g", 0, 0, 0.4005]], "relaxed_in": "r²SCAN", "starting_structure": "a calculated one from the Alexandria database"}, "ground_state": {"method": "r²SCAN", "program": "dft", "energy_above_hull_meV_per_atom": 9, "magnetic_order": "antiferromagnetic"}, "notes_on_the_results": {"notes": ["In 10²¹ V/m², Vzz comes out as +0.26 (asymmetry 0.00) at Ru1 and +0.47 (asymmetry 0.00) at Ru3. That isn't given as a value, since it changes much with the k-points.", "At Al1, a coarser mesh of k-points changes the gradient by 5%.", "At Al2, a coarser mesh of k-points changes the gradient by 502%.", "By Löwdin's projections, Al1's p orbital along the axis of Vzz holds 0.76 electrons, and the two across it 0.72 each on average; Al2's p orbital along the axis of Vzz holds 0.71 electrons, and the two across it 0.71 each on average. These counts move charge from anions to cations, so they compare only between sites with like neighbours, and to about 0.03 electron. In our tests an imbalance of under 0.2 electron followed the gradient poorly.", "At Cr and Ru2, a coarser mesh of k-points may change the gradient by up to a quarter, or by 0.04 × 10²¹ V/m² where it is small.", "At Al2 the asymmetry comes out as 0.00, with Vzz along c, and 27Al's coupling and highest NQR line as 0.027 and 0.008 MHz. Only Vzz is given as a value, and it shows only that the gradient is near zero, since in a metal so small a one may be mostly the k-mesh's noise."]}, "run_times": {"this_property": ["r²SCAN single point with electric field gradients, 2 runs (20 atoms, spin-polarised): 58 s (324 k-points) and 96 s (900 k-points) on 16 vCPUs (AMD EPYC).", "r²SCAN single point (20 atoms, 338 k-points, spin-polarised): 75 s on 16 vCPUs (AMD EPYC).", "Together these used 61 vCPU-minutes."]}}